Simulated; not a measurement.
{"formula": "CoTi(SO4)3", "space_group": "Cc", "property": "band gap and magnetic moments under pressure", "method": {"name": "r²SCAN+U (U = 2.3 eV on Co and 1.4 eV on Ti), from cells of slightly less and more volume with the shape and atoms relaxed, at 0 K", "program": "dft", "known_error": "In our tests of r²SCAN on nine mostly stiff crystals without moments, the gap's dE/d ln V was on average 1.0 eV from the measured one and its dE/dP 7 meV per GPa, though a soft crystal's error per GPa can be many times that, and those tests say nothing of a magnet's slopes."}, "notes": ["The remaining notes are on the crystal's structure and ground state.", "In our tests on oxides, the gap in r²SCAN with a U missed measured ones by 0.5 eV on average, and was about as often too wide as too narrow.", "r²SCAN+U can choose the wrong magnetic order, or give one to a crystal that really has none.", "With a U, an order of the d orbitals can distort a crystal far more than it really does."], "caution": "Some of these results are doubtful; see the notes after them.", "values": {"gap_slope_with_pressure_meV_per_GPa": null, "gap_slope_with_log_volume_eV": null, "least_direct_gap_slope_with_log_volume_eV": null, "log_moment_slope_with_log_volume": -0.02, "hydrostatic_bulk_modulus_GPa": 57.6}, "structure": {"cell": {"a": 14.336, "b": 8.211, "c": 9.217, "beta": 121.42}, "sites": [["Co", "4a", 0, 0.2469, 0], ["Ti", "4a", 0.1959, 0.2499, 0.5853], ["S", "4a", 0.1009, 0.0404, 0.7925], ["S", "4a", 0.2399, 0.3956, 0.2905], ["S", "4a", 0.452, 0.1109, 0.7898], ["O", "4a", 0.0155, 0.06, 0.1607], ["O", "4a", 0.0395, 0.2932, 0.4375], ["O", "4a", 0.0566, 0.1707, 0.8436], ["O", "4a", 0.1673, 0.2804, 0.1617], ["O", "4a", 0.1702, 0.1106, 0.7302], ["O", "4a", 0.1797, 0.0617, 0.4431], ["O", "4a", 0.2076, 0.434, 0.725], ["O", "4a", 0.2263, 0.3896, 0.4417], ["O", "4a", 0.3507, 0.21, 0.7322], ["O", "4a", 0.3526, 0.369, 0.3412], ["O", "4a", 0.439, 0.0476, 0.3439], ["O", "4a", 0.474, 0.1008, 0.6534]], "relaxed_in": "r²SCAN+U (U = 2.3 eV on Co and 1.4 eV on Ti)", "starting_structure": "a guess, made by putting other elements into another crystal's structure, and relaxing or resizing it with learned potentials"}, "ground_state": {"method": "r²SCAN+U", "program": "dft", "energy_above_hull_meV_per_atom": 0, "band_gap_eV": 2.23, "magnetic_order": "antiferromagnetic"}, "notes_on_the_results": {"notes": ["With 2% less and more volume (steps of 0.02 in ln V), and the shape and atoms relaxed, in the same magnetic order, the pressure changes by +1.12 and −1.18 GPa, which is a bulk modulus of 57.6 GPa. Each 1% of volume changes a by 0.63%, b by 0.64% and c by −0.01%, and the angles too.", "The r²SCAN+U gap changes by +85 meV when squeezed and by −64 meV when stretched. Those make no single slope. The squeezed side alone gives a dE/d ln V of −4.26 eV and the stretched side −3.21, and neither counts as a result.", "The least direct gap changes by +84 meV when squeezed and by −67 meV when stretched. Those make no single slope. The squeezed side alone gives a dE/d ln V of −4.21 eV and the stretched side −3.33, and neither counts as a result.", "The integral of the spin density's size, which is 0.18 μB per atom, changes by +0.03% when squeezed and by −0.03% when stretched, so d ln m/d ln V is −0.02.", "The remaining notes are on the crystal's structure and ground state.", "The crystal's relaxation began in space group R3c with 34 atoms in the primitive cell, and didn't keep that symmetry."]}, "run_times": {"this_property": ["r²SCAN+U relaxation in a fixed cell, 9 runs (34 atoms, 96 k-points, spin-polarised): from 4.7 min (4 steps) to 10 min (7 steps) on 16 vCPUs (AMD EPYC), summing to 64 min.", "r²SCAN+U single point with band energies, 3 runs (34 atoms, 96 k-points, bands at 54 k-points, spin-polarised): 87 s to 2.7 min each on 16 vCPUs (AMD EPYC), summing to 6.3 min.", "Together these used 19 vCPU-hours."]}}